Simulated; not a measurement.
{"formula": "CaY", "space_group": "P4/nmm", "property": "magnetic ground state among collinear orders", "method": {"name": "r²SCAN", "program": "dft", "known_error": "On metals with no moment on V to Ni or in an f shell in our tests, it told rightly whether a magnet has a net moment or is an antiferromagnet in 4 of 7, gave moments to 7 of 18 that have no magnetic order, and made weak magnets' moments several times too large. Its competing phases and elements may have used any of our builds. Put on one zero, their energies agreed within 0.13 meV per atom in nine of ten, but about one magnetic run in fifty ended in another state."}, "notes": ["The moments are spins alone, and a site's is that within a sphere whose radius is about 0.4 of its atom's shortest bond.", "r²SCAN can give a metal moments that are too large, or that the real one lacks, and can choose the wrong order."], "caution": "Some of these results are doubtful; see the notes after them.", "values": {"magnetic_order": "ferromagnetic", "kind_of_order_is_decided_in_this_method": false, "net_moment_μB_per_formula_unit": 0.44, "magnetisation_T": 0.068, "site_moments_μB": {"Y": 0.25}, "spin_polarisation_at_fermi_level_percent": -40, "list_of_orders": [{"order": "parallel spins", "energy_meV_per_magnetic_atom": 0}, {"order": "spins opposed in none of the Y–Y pairs at 3.48 Å and all at 8.65 Å", "energy_meV_per_magnetic_atom": 10.8}, {"order": "spins opposed in 1/4 of the Y–Y pairs at 3.48 Å and 1/4 at 8.65 Å", "energy_meV_per_magnetic_atom": 24}, {"order": "no moments", "energy_meV_per_magnetic_atom": 35}]}, "structure": {"origin_choice": 2, "cell": {"a": 3.815, "c": 10.426}, "sites": [["Ca", "2c", 0.25, 0.25, 0.1393], ["Y", "2c", 0.25, 0.25, 0.6052]], "relaxed_in": "r²SCAN", "starting_structure": "a calculated one from the Alexandria database"}, "ground_state": {"method": "r²SCAN", "program": "dft", "energy_above_hull_meV_per_atom": 68}, "notes_on_the_results": {"notes": ["By their coarse meshes of k-points, the list's energies can be several meV off.", "The polarisation is averaged over about 0.1 eV, and is negative since it favours the minority spin.", "Another structure of this formula, one from Alexandria in space group R-3m, lies 23 meV per atom below the crystal.", "The magnetic order is undecided, since the lowest states are too close to rank with confidence. One of them has opposed spins and no net moment, and the values are for another.", "This is the lowest state found from eight collinear starts. The list's distances and energies, per Y, are from rougher runs with fewer k-points, on the structure relaxed from parallel spins. With the two compared states relaxed and with the full k-points, the best other state lies 3.1 meV per Y higher.", "The best other state, which lay at +10.8 meV per Y in the rougher runs, has relaxed into a structure that differs from the ground state's by a strain of up to 5.8% and shifts of up to 0.02 Å. A start with parallel spins that is relaxed from there reaches no clearly lower form."]}}